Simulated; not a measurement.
{"formula": "Ti2PdN", "space_group": "R3m", "property": "electric field gradients and quadrupole couplings", "method": {"name": "r²SCAN", "program": "dft", "known_error": "In our tests on 74 crystals, none a known magnet or with a U, 83 quadrupole couplings lay typically 10% from the measured ones, but small ones can be far off, and in four salts with nearly degenerate d orbitals Fe's Mössbauer splittings were mostly 1.6 to 3 times too large."}, "notes": ["The gradients are for atoms at rest. Vzz is the tensor's principal value of largest size. A coupling is the size of eQVzz/h, for the isotope's tabulated quadrupole moment Q (Stone, IAEA, INDC(NDS)-0833, 2021). A site's number counts its element's sites in the structure's order.", "The gradients are those of the magnetic state, whose order, uneven filling of the orbitals or slight distortion can give a site a gradient or an asymmetry that the structure's symmetry forbids. Where it makes a site's atoms differ, the largest is given. An NQR line leaves out the hyperfine field of that order, which would split it."], "caution": "Some of these results are doubtful; see the notes after them.", "values": {"sites": {"Ti1": {"Vzz_1e21_V_per_m2": -0.22, "asymmetry": 0.0, "isotope": "49Ti", "quadrupole_coupling_size_MHz": 1.31, "highest_NQR_line_MHz": 0.28}, "Ti2": {"Vzz_1e21_V_per_m2": -0.79, "asymmetry": 0.0, "isotope": "49Ti", "quadrupole_coupling_size_MHz": 4.72, "highest_NQR_line_MHz": 1.01}, "Pd": {"Vzz_1e21_V_per_m2": null}, "N": {"Vzz_1e21_V_per_m2": 0.07, "asymmetry": 0.0, "Vzz_axis": "along c", "isotope": "14N", "quadrupole_coupling_size_MHz": 0.033, "highest_NQR_line_MHz": 0.025}}}, "structure": {"cell": {"a": 2.965, "c": 19.962}, "sites": [["Ti", "3a", 0, 0, 0], ["Ti", "3a", 0, 0, 0.2165], ["Pd", "3a", 0, 0, 0.4413], ["N", "3a", 0, 0, 0.6096]], "relaxed_in": "r²SCAN", "starting_structure": "a calculated one from the Alexandria database"}, "ground_state": {"method": "r²SCAN", "program": "dft", "energy_above_hull_meV_per_atom": 69, "magnetic_order": "ferromagnetic", "kind_of_order_is_decided_in_this_method": false}, "notes_on_the_results": {"notes": ["In 10²¹ V/m², Vzz comes out as +6.63 (asymmetry 0.00) at Pd. That isn't given as a value, since it's what is left of large parts that cancel, on which our codes have disagreed.", "By Löwdin's projections, N's p orbital along the axis of Vzz holds 1.41 electrons, and the two across it 1.41 each on average. These counts move charge from anions to cations, so they compare only between sites with like neighbours, and to about 0.03 electron. In our tests an imbalance of under 0.2 electron followed the gradient poorly.", "At Ti1 and Ti2, a coarser mesh of k-points may change the gradient by up to a quarter, or by 0.04 × 10²¹ V/m² where it is small.", "The remaining notes are on the crystal's structure and ground state.", "Another structure of this formula, one from Alexandria in space group Cmcm, lies 46 meV per atom below the crystal.", "The magnetic order is undecided, since the lowest states are too close to rank with confidence. DFT often gives a metal weak moments that the real one lacks, so this one's may not be real."]}, "run_times": {"this_property": ["r²SCAN single point with electric field gradients, 2 runs (4 atoms, spin-polarised): 92 s (10,584 k-points) and 2.3 min (21,600 k-points) on 16 vCPUs (Intel Xeon).", "r²SCAN single point (4 atoms, 5,324 k-points, spin-polarised): 40 s on 16 vCPUs (Intel Xeon).", "Together these used 72 vCPU-minutes."]}}